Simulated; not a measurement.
{"formula": "Sr6CdSn(BO3)6", "space_group": "R-3", "property": "phonon spectrum", "method": {"name": "harmonic phonons by finite displacements in r²SCAN", "program": "The DFT code for the forces and phonopy 4.13 for the interpolation, with our own scripts for the force constants and sums", "known_error": "In our tests of r²SCAN on insulators without moments, the highest optical frequency at Γ, without any longitudinal shift, was typically 1.3% from the measured one (91 crystals) and the entropy at 298 K 1.2% (62), with nine in ten within about 6 and 4%, but one soft polar mode was 30% too low."}, "notes": ["The force constants are from frozen waves at 4 distinct wavevectors, on a superlattice that is at least 15 Å across.", "The LO–TO splitting is from Born charges and ε∞ found by perturbation theory with r²SCAN.", "The optical frequencies at Γ are without the shift of the longitudinal modes.", "The sums over the modes are given whether or not the crystal survives to each temperature, and leave out anharmonicity and thermal expansion.", "An instability between the calculated wavevectors could be missed, as could a weak one to a uniform strain.", "The Debye temperature is that of a Debye spectrum with the same mean frequency, and can lie far from the usual one, which rests on the sound waves.", "The dispersion's lines are in the reciprocal axes of the conventional cell, and run from Γ up to the wave that doubles the primitive cell. A point with * is interpolated, which is least sure for the lowest branches, and can make a real mode imaginary. At ζ = 0 the longitudinal modes have their shift for that direction. Only the lowest and the highest modes are listed, and … stands for the rest.", "Wavevectors q are in the reciprocal axes of the conventional cell. After ≡ comes the shortest equivalent one.", "The values leave out spin–orbit coupling.", "The remaining notes are on the crystal's structure and ground state.", "The gap in r²SCAN is typically 20 to 30% too narrow, by our tests."], "values": {"has_imaginary_modes": false, "highest_frequency_cm-1": 1367, "optical_frequencies_at_gamma_cm-1": [84, 84, 86, 94, 95, 95, 104, 107, 107, 113, 133, 133, 135, 135, 137, 145, 147, 154, 165, 165, 171, 171, 179, 179, 189, 189, 203, 208, 208, 208, 215, 215, 225, 238, 238, 239, 244, 244, 252, 258, 258, 266, 270, 276, 276, 284, 284, 311, 311, 321, 321, 329, 363, 368, 376, 376, 376, 579, 579, 580, 580, 582, 583, 622, 622, 624, 627, 638, 638, 728, 728, 735, 745, 745, 748, 927, 930, 930, 940, 940, 947, 1164, 1164, 1176, 1218, 1218, 1273, 1309, 1309, 1318, 1318, 1330, 1336], "highest_longitudinal_frequency_at_gamma_cm-1": 1367, "frequencies_at_zone_boundary_cm-1": {"q = (1/2, 0, 1/2)": [60, 65, 69, 73, 86, 86, 90, 93, 94, 104, 106, 113, 113, 126, 130, 134, 138, 141, 143, 146, 149, 156, 157, 168, 174, 178, 179, 185, 194, 194, 204, 208, 210, 212, 215, 232, 237, 239, 240, 249, 251, 255, 266, 269, 272, 275, 276, 283, 289, 311, 311, 314, 319, 334, 336, 363, 369, 375, 381, 383, 575, 577, 581, 582, 584, 586, 620, 624, 625, 633, 635, 638, 728, 731, 738, 745, 748, 748, 928, 929, 930, 940, 941, 947, 1170, 1190, 1191, 1206, 1221, 1279, 1307, 1320, 1325, 1328, 1338, 1351], "q = (0, 1/2, 1) ≡ (1/2, 1/2, 0)": [63, 73, 75, 78, 82, 85, 89, 94, 102, 103, 108, 109, 110, 120, 124, 126, 135, 138, 145, 149, 154, 156, 163, 164, 170, 173, 178, 185, 197, 202, 205, 205, 214, 218, 222, 230, 234, 237, 239, 242, 254, 258, 263, 265, 276, 278, 286, 287, 292, 298, 302, 313, 320, 327, 340, 367, 368, 375, 378, 386, 575, 578, 582, 582, 588, 589, 620, 625, 629, 630, 635, 636, 727, 731, 737, 746, 747, 754, 927, 928, 929, 940, 942, 946, 1167, 1175, 1181, 1197, 1210, 1289, 1311, 1312, 1312, 1337, 1349, 1358], "q = (0, 0, 3/2) ≡ (0, 1, 1/2)": [65, 65, 79, 79, 81, 82, 90, 90, 100, 102, 104, 104, 112, 112, 129, 135, 135, 137, 146, 146, 158, 158, 164, 169, 176, 176, 183, 184, 184, 204, 206, 206, 206, 218, 218, 234, 236, 236, 245, 246, 246, 254, 262, 272, 272, 275, 275, 291, 291, 313, 313, 317, 320, 332, 332, 356, 369, 369, 378, 387, 578, 578, 582, 582, 589, 591, 621, 621, 628, 630, 630, 636, 728, 728, 737, 748, 750, 750, 927, 927, 928, 943, 943, 947, 1178, 1178, 1191, 1198, 1198, 1284, 1307, 1307, 1311, 1341, 1356, 1356]}, "dispersion_cm-1": {"(ζ, 0, 0)": {"ζ = 0": [0, 0, 0, 84, 86, 90, 94, 95, 95, 104, 107, 108, 113, 133, 133, 135, 137, 142, 145, "…", 1309, 1318, 1318, 1330, 1336, 1367], "ζ = 3/4*": [59, 72, 79, 83, 85, 87, 90, 93, 100, 102, 105, 107, 111, 117, 120, "…", 1310, 1313, 1343, 1345, 1357], "ζ = 3/2": [63, 73, 75, 78, 82, 85, 89, 94, 102, 103, 108, 109, 110, 120, 124, "…", 1312, 1312, 1337, 1349, 1358]}, "(ζ, ζ, 0)": {"ζ = 0": [0, 0, 0, 84, 86, 90, 94, 95, 95, 104, 107, 108, 113, 133, 133, 135, 137, 142, 145, "…", 1309, 1318, 1318, 1330, 1336, 1367], "ζ = 1/3*": [49, 54, 80, 84, 84, 86, 90, 92, 95, 104, 106, 110, 112, 116, 121, "…", 1312, 1314, 1336, 1344, 1361], "ζ = 1/2": [63, 73, 75, 78, 82, 85, 89, 94, 102, 103, 108, 109, 110, 120, 124, "…", 1312, 1312, 1337, 1349, 1358]}, "(0, 0, ζ)": {"ζ = 0": [0, 0, 0, 84, 84, 91, 94, 95, 95, 104, 107, 107, 117, 133, 133, 135, 135, 140, 145, 147, 159, 165, 165, "…", 1294, 1309, 1309, 1318, 1318, 1330, 1339], "ζ = 3/4*": [73, 73, 76, 78, 78, 85, 89, 89, 90, 103, 103, 109, 120, 120, 128, 141, 144, 144, 147, 148, 148, 153, "…", 1305, 1307, 1307, 1314, 1343, 1343, 1346], "ζ = 3/2": [65, 65, 79, 79, 81, 82, 90, 90, 100, 102, 104, 104, 112, 112, 129, 135, 135, 137, 146, 146, 158, 158, 164, "…", 1284, 1307, 1307, 1311, 1341, 1356, 1356]}}, "density_of_states": {"bin_width_cm-1": 100, "percent_of_modes": [9, 22, 20, 11, 0, 6, 6, 6, 0, 6, 0, 3, 3, 6]}, "mean_frequency_cm-1": 467, "mean_frequency_by_element_cm-1": {"Sr": 134, "Cd": 124, "Sn": 218, "B": 892, "O": 469}, "debye_temperature_of_the_mean_frequency_K": 896, "widest_gap_cm-1": 216, "branch_groups": [{"branches": 55, "range_cm-1": [0, 340], "kinetic_energy_percent": {"O": 52, "Sr": 33}}, {"branches": 5, "range_cm-1": [356, 411], "kinetic_energy_percent": {"O": 77, "Sn": 12}}, {"branches": 6, "range_cm-1": [575, 591], "kinetic_energy_percent": {"O": 92}}, {"branches": 6, "range_cm-1": [620, 640], "kinetic_energy_percent": {"O": 87, "B": 11}}, {"branches": 6, "range_cm-1": [727, 754], "kinetic_energy_percent": {"B": 76, "O": 24}}, {"branches": 3, "range_cm-1": [927, 931], "kinetic_energy_percent": {"O": 98}}, {"branches": 3, "range_cm-1": [940, 948], "kinetic_energy_percent": {"O": 99}}, {"branches": 12, "range_cm-1": [1164, 1367], "kinetic_energy_percent": {"B": 73, "O": 27}}], "zero_point_energy_meV_per_atom": 86.9, "vibrational_free_energy_meV_per_atom": {"50 K": 87, "100 K": 85, "200 K": 75, "298 K": 59, "600 K": -25, "1000 K": -187}, "vibrational_entropy_J_per_K_mol_atoms": {"50 K": 1.5, "100 K": 5.4, "200 K": 13.1, "298 K": 19.3, "600 K": 32.9, "1000 K": 44.5}, "isochoric_heat_capacity_J_per_K_mol_atoms": {"50 K": 3.3, "100 K": 8.3, "200 K": 13.9, "298 K": 17.0, "600 K": 21.6, "1000 K": 23.5}, "isochoric_specific_heat_at_298_K_J_per_g_K": 0.491, "mean_on_site_force_constant_N_per_m": {"Sr": 115, "Cd": 128, "Sn": 471, "B": 612, "O": 303}, "rms_displacement_along_one_axis_at_298_K_Å": {"Sr": 0.089, "Cd": 0.084, "Sn": 0.065, "B": 0.08, "O": 0.094}, "rms_displacement_along_one_axis_at_0_K_Å": {"Sr": 0.041, "Cd": 0.038, "Sn": 0.031, "B": 0.053, "O": 0.059}, "rms_displacement_by_axis_at_298_K_Å": {"Sr": {"c": 0.086, "perpendicular to c": 0.091}, "Cd": {"c": 0.078, "perpendicular to c": 0.086}, "Sn": {"c": 0.062, "perpendicular to c": 0.067}, "B": {"c": 0.077, "perpendicular to c": 0.081}, "O": {"c": 0.088, "perpendicular to c": 0.097}}}, "structure": {"cell": {"a": 12.254, "c": 9.199}, "sites": [["Sr", "18f", 0.0324, 0.4661, 0.3078], ["Cd", "3a", 0, 0, 0], ["Sn", "3b", 0, 0, 0.5], ["B", "18f", 0.0573, 0.1916, 0.2392], ["O", "18f", 0.0105, 0.264, 0.1868], ["O", "18f", 0.0285, 0.8677, 0.1591], ["O", "18f", 0.0371, 0.1591, 0.3874]], "relaxed_in": "r²SCAN", "starting_structure": "a calculated one from the Materials Cloud three-dimensional crystals database, as copied in the data set Massive Atomic Diversity"}, "ground_state": {"method": "r²SCAN", "program": "dft", "energy_above_hull_meV_per_atom": 0, "magnetic_order": "none"}, "notes_on_the_results": {"notes": ["The zone's boundary is listed only where a wave doubles the cell. The softest mode there has 61% of its kinetic energy on Sr, 20% on O and 16% on Sn. Sr moves furthest."]}, "run_times": {"this_property": ["r²SCAN single point (32 atoms, 32 k-points): 35 s on 4 vCPUs (AMD EPYC).", "r²SCAN single point, 149 runs: from 10 s (32 atoms, 32 k-points) to 31 s (64 atoms, 16 k-points) on 16 vCPUs, summing to 50 min.", "r²SCAN DFPT permittivity and Born charges with their ground state (32 atoms, 3×3×3 k-mesh, further k-points of its own for the field's response): 18 s on 16 vCPUs (Intel Xeon).", "phonopy, phonon spectrum and thermal properties from given force constants (32 atoms): 8 s on 4 vCPUs (AMD EPYC).", "phonopy, phonon density of states from given force constants (32 atoms): 4 s on 4 vCPUs (AMD EPYC).", "phonopy, phonon dispersion from given force constants (32 atoms): 2 s on 4 vCPUs (AMD EPYC).", "Together these used 13 vCPU-hours."]}}